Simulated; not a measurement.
{"formula": "Cs4CmO4", "space_group": "C2/m", "property": "magnetic ground state among collinear orders", "method": {"name": "r²SCAN+rVV10", "program": "dft", "known_error": "On compounds of Ce, Yb and the actinides in our tests, it told rightly whether a magnet has a net moment or is an antiferromagnet in 29 of 41, and gave moments to 30 of 43 that have no magnetic order."}, "notes": ["The moments are spins alone, and a site's is that within a sphere whose radius is about 0.4 of its atom's shortest bond.", "A label such as O1 counts that element's sites, in the structure's order.", "The values with spin–orbit coupling rest on a further run, with no atom moved and the spins started along c. All the others leave it out.", "Nearly all the compounds of Cm from which the hull is built are copies of like elements' compounds, so a missing competing phase is likelier than usual.", "A partly filled 5f shell has several states in r²SCAN, and a calculation can end in one that is up to 0.1 eV per atom above the lowest, with another gap and another ranking of the magnetic orders.", "The moments on curium are the spins alone, without the orbital moment, which opposes the spin and is usually as large or larger. The real moments on curium, and their order, may be quite different, or they may vanish.", "r²SCAN puts the filled 5f levels of curium too high and the empty ones too low, so the real gap may be much wider than r²SCAN's, as it was by 1.5 to 2 eV in our tests of three dioxides."], "caution": "Some of these results are doubtful; see the notes after them.", "structure": {"cell": {"a": 13.702, "b": 3.761, "c": 9.945, "beta": 123.14}, "sites": [["Cs", "4i", 0.2028, 0, 0.8071], ["Cs", "4i", 0.4018, 0, 0.6095], ["Cm", "2a", 0, 0, 0], ["O", "4i", 0.1499, 0, 0.2349], ["O", "4i", 0.426, 0, 0.0718]], "relaxed_in": "r²SCAN+rVV10", "starting_structure": "a guess, made by putting other elements into another crystal's structure, with its cell estimated from like compounds, by learned potentials and a fit to DFT's volumes"}, "values": {"magnetic_order": "antiferromagnetic", "kind_of_order_is_decided_in_this_method": true, "net_moment_μB_per_formula_unit": 0.0, "site_moments_μB": {"Cm": [5.56, -5.56], "O1": [0.15, -0.15]}, "with_spin_orbit": {"sizes_of_spin_moments_μB": {"Cm": 5.34, "O": {"from": 0.0, "to": 0.13}}}, "without_it_on_the_same_k_points": {"sizes_of_spin_moments_μB": {"Cm": 5.56, "O": {"from": 0.0, "to": 0.15}}}, "list_of_orders": [{"order": "the ground state's order (spins opposed in all of the Cm–Cm pairs at 3.76 Å, half at 7.10 Å and half at 8.65 Å)", "energy_meV_per_magnetic_atom": -11.2}, {"order": "parallel spins", "energy_meV_per_magnetic_atom": 0}, {"order": "spins opposed in none of the Cm–Cm pairs at 3.76 Å, all at 7.10 Å and none at 8.65 Å", "energy_meV_per_magnetic_atom": 0.2}, {"order": "spins opposed in none of the Cm–Cm pairs at 3.76 Å, none at 7.10 Å and all at 8.65 Å", "energy_meV_per_magnetic_atom": 1.2}]}, "ground_state": {"method": "r²SCAN+rVV10", "program": "dft", "energy_above_hull_meV_per_atom": 0}, "notes_on_the_results": {"notes": ["By their coarse meshes of k-points, the list's energies can be several meV off.", "Spins are opposed in all of the Cm–Cm pairs at 3.76 Å. The spins form alternating (1 1 −1) layers, 3.5 Å apart.", "This is the lowest state found from nine collinear starts. The list's distances and energies, per Cm, are from rougher runs with fewer k-points, on the structure relaxed from parallel spins. With the full k-points, and relaxed only where that promised a gain, this state lies 11.1 meV per Cm below parallel spins. Relaxing this order promised next to no gain, so its structure is the one to which the parallel start relaxed. The list leaves out further states, from +1.4 up."]}}